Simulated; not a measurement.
{"formula": "TlCdFe2Cl8", "space_group": "P1", "property": "magnetic ground state among collinear orders", "method": {"name": "r²SCAN+U+rVV10 (U = 2.5 eV on Fe)", "program": "dft", "known_error": "On oxides and halides with a U in our tests, it told rightly whether a magnet has a net moment or is an antiferromagnet in 158 of 184, missed measured ordered moments by 0.3 μB on average, and gave an order to 10 of 11 that really have none. Its competing phases and elements may have used any of our builds. Put on one zero, their energies agreed within 0.13 meV per atom in nine of ten, but about one magnetic run in fifty ended in another state."}, "notes": ["The moments are spins alone, and a site's is that within a sphere whose radius is about 0.4 of its atom's shortest bond.", "A label such as Fe1 counts that element's sites, in the structure's order.", "The values with spin–orbit coupling rest on a further run, with no atom moved and the spins started along c. All the others leave it out.", "In our tests on five chlorides and bromides, the gap in r²SCAN with a U was up to 1.5 eV too narrow.", "With a U, an order of the d orbitals can distort a crystal far more than it really does."], "caution": "Some of these results are doubtful; see the notes after them.", "values": {"magnetic_order": "ferrimagnetic", "kind_of_order_is_decided_in_this_method": false, "net_moment_μB_per_formula_unit": 1.0, "magnetisation_T": 0.036, "site_moments_μB": {"Fe1": -3.47, "Fe2": 3.88, "Cl2": -0.03, "Cl7": 0.14, "Cl4": -0.05, "Cl5": 0.18, "Cl6": 0.13, "Cl1": 0.13}, "with_spin_orbit": {"sizes_of_spin_moments_μB": {"Fe": {"from": 3.47, "to": 3.88}, "Cl": {"from": 0.02, "to": 0.18}}, "net_spin_moment_μB_per_formula_unit": 1.0}, "without_it_on_the_same_k_points": {"sizes_of_spin_moments_μB": {"Fe": {"from": 3.47, "to": 3.88}, "Cl": {"from": 0.02, "to": 0.18}}, "net_spin_moment_μB_per_formula_unit": 1.0}, "list_of_orders_from_another_structure_or_filling": [{"order": "parallel spins", "energy_meV_per_magnetic_atom": 0}, {"order": "spins opposed in none of the Fe–Fe pairs at 4.85 Å, all at 5.23 Å and none at 5.86 Å", "energy_meV_per_magnetic_atom": 0.8}, {"order": "spins opposed in half of the Fe–Fe pairs at 4.85 Å, half at 5.23 Å and none at 5.86 Å", "energy_meV_per_magnetic_atom": 3.0}, {"order": "spins opposed in none of the Fe–Fe pairs at 4.85 Å, all at 5.23 Å and all at 5.86 Å", "energy_meV_per_magnetic_atom": 4.0}, {"order": "spins opposed in all of the Fe–Fe pairs at 4.85 Å, none at 5.23 Å and none at 5.86 Å", "energy_meV_per_magnetic_atom": 5.3}, {"order": "the ground state's order (spins opposed in all of the Fe–Fe pairs at 4.85 Å, all at 5.23 Å and all at 5.86 Å)", "energy_meV_per_magnetic_atom": 28}]}, "structure": {"cell": {"a": 6.178, "b": 6.194, "c": 9.169, "alpha": 82.39, "beta": 83.02, "gamma": 71.15}, "sites": [["Tl", "1a", 0, 0, 0], ["Cd", "1a", 0.0131, 0.9516, 0.4752], ["Fe", "1a", 0.3813, 0.3244, 0.2656], ["Fe", "1a", 0.6047, 0.5426, 0.7053], ["Cl", "1a", 0.2224, 0.6726, 0.7074], ["Cl", "1a", 0.2559, 0.2037, 0.4999], ["Cl", "1a", 0.2738, 0.7282, 0.2686], ["Cl", "1a", 0.3494, 0.2416, 0.0384], ["Cl", "1a", 0.7122, 0.6134, 0.9062], ["Cl", "1a", 0.7178, 0.1628, 0.6978], ["Cl", "1a", 0.7423, 0.6927, 0.495], ["Cl", "1a", 0.7845, 0.2419, 0.2764]], "relaxed_in": "r²SCAN+U+rVV10 (U = 2.5 eV on Fe)", "starting_structure": "a calculated one from the Alexandria database"}, "ground_state": {"method": "r²SCAN+U+rVV10", "program": "dft", "energy_above_hull_meV_per_atom": 69}, "notes_on_the_results": {"notes": ["By their coarse meshes of k-points, the list's energies can be several meV off.", "The runs in the list of orders had another structure, spin state or filling of the orbitals than the ground state, so their energies don't measure the coupling of its spins.", "The crystal's relaxation began in space group C2/m with 12 atoms in the primitive cell, and didn't keep that symmetry.", "The magnetic order is undecided, since the lowest states are too close to rank with confidence. One of them has a net moment of 9.0 μB per formula unit, and the values are for another. Spins are opposed in all of the Fe1–Fe2 pairs at 4.90 Å and in all at 5.27 Å.", "This is the lowest state found from 23 collinear starts. The list's distances and energies, per Fe, are from rougher runs with fewer k-points, on the structure to which parallel spins first relaxed. With the two compared states relaxed and with the full k-points, this state lies 0.4 meV per Fe below parallel spins. The list leaves out further states, from +4.4 up.", "This order ends lower than in the list, after a relaxation that strains the crystal by up to 1.2% and shifts atoms by up to 0.35 Å.", "Parallel spins gain 114 meV per Fe by a distortion that changes the crystal's symmetry, to which an opposed order led, and the comparison allows for that.", "The electrons with a U may settle in several states, and this is the lowest that a search found in this cell. The orbitals with a U have less symmetry than the starting structure, and the atoms were free to follow."]}}